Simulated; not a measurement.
{"formula": "Ba2Cu5F14", "space_group": "C2/c", "property": "electric field gradients and quadrupole couplings", "method": {"name": "r²SCAN+U (U = 3 eV on Cu)", "program": "dft", "known_error": "In our tests on 74 crystals, none a known magnet or with a U, 83 quadrupole couplings lay typically 10% from the measured ones, but small ones can be far off, and in four salts with nearly degenerate d orbitals Fe's Mössbauer splittings were mostly 1.6 to 3 times too large."}, "notes": ["The gradients are for atoms at rest. Vzz is the tensor's principal value of largest size. A coupling is the size of eQVzz/h, for the isotope's tabulated quadrupole moment Q (Stone, IAEA, INDC(NDS)-0833, 2021). A site's number counts its element's sites in the structure's order.", "The gradients are those of the magnetic state, whose order, uneven filling of the orbitals or slight distortion can give a site a gradient or an asymmetry that the structure's symmetry forbids. Where it makes a site's atoms differ, the largest is given. An NQR line leaves out the hyperfine field of that order, which would split it.", "The remaining notes are on the crystal's structure and ground state.", "In our tests on five chlorides and bromides, the gap in r²SCAN with a U was up to 1.5 eV too narrow. We have tested no fluoride, whose gap may be several eV too narrow.", "r²SCAN+U can choose the wrong magnetic order, or give one to a crystal that really has none."], "caution": "Some of these results are doubtful; see the notes after them.", "values": {"sites": {"Ba": {"Vzz_1e21_V_per_m2": 3.76, "asymmetry": 0.91, "isotope": "137Ba", "quadrupole_coupling_size_MHz": 21.4, "highest_NQR_line_MHz": 12.1}, "Cu1": {"Vzz_1e21_V_per_m2": 27.2, "asymmetry": 0.06, "Vzz_axis": "towards a neighbouring F", "isotope": "63Cu", "quadrupole_coupling_size_MHz": 145, "highest_NQR_line_MHz": 72.4}, "Cu2": {"Vzz_1e21_V_per_m2": -21.5, "asymmetry": 0.1, "Vzz_axis": "at 89° to its shortest bond (to F)", "isotope": "63Cu", "quadrupole_coupling_size_MHz": 114, "highest_NQR_line_MHz": 57.3}, "Cu3": {"Vzz_1e21_V_per_m2": -21.9, "asymmetry": 0.17, "Vzz_axis": "at 87° to its shortest bond (to F)", "isotope": "63Cu", "quadrupole_coupling_size_MHz": 116, "highest_NQR_line_MHz": 58.4}, "F1": {"Vzz_1e21_V_per_m2": 10.2, "asymmetry": 0.25}, "F2": {"Vzz_1e21_V_per_m2": 7.83, "asymmetry": 0.58}, "F3": {"Vzz_1e21_V_per_m2": 7.11, "asymmetry": 0.46}, "F4": {"Vzz_1e21_V_per_m2": 9.62, "asymmetry": 0.68}, "F5": {"Vzz_1e21_V_per_m2": 10.6, "asymmetry": 0.51}, "F6": {"Vzz_1e21_V_per_m2": 7.57, "asymmetry": 0.11}, "F7": {"Vzz_1e21_V_per_m2": 8.52, "asymmetry": 0.17}}}, "structure": {"cell": {"a": 18.14, "b": 6.646, "c": 10.312, "beta": 117.21}, "sites": [["Ba", "8f", 0.1633, 0.1138, 0.1307], ["Cu", "4e", 0, 0.1485, 0.25], ["Cu", "8f", 0.0352, 0.3591, 0.6401], ["Cu", "8f", 0.1744, 0.3824, 0.4912], ["F", "8f", 0.0307, 0.0735, 0.6403], ["F", "8f", 0.0354, 0.3517, 0.1291], ["F", "8f", 0.0771, 0.3735, 0.8859], ["F", "8f", 0.11, 0.1466, 0.3953], ["F", "8f", 0.1417, 0.3397, 0.6438], ["F", "8f", 0.2233, 0.3614, 0.3638], ["F", "8f", 0.25, 0.4191, 0.1049]], "relaxed_in": "r²SCAN+U (U = 3 eV on Cu)", "starting_structure": "a measured one from the Crystallography Open Database"}, "ground_state": {"method": "r²SCAN+U", "program": "dft", "energy_above_hull_meV_per_atom": 0, "magnetic_order": "antiferromagnetic"}, "notes_on_the_results": {"notes": ["By Löwdin's projections, Cu1's d orbitals hold 9.14 electrons, and dxy + dx²−y² − (dxz + dyz)/2 − dz² is +0.81, with z along the axis of Vzz; Cu2's d orbitals hold 9.17 electrons, and dxy + dx²−y² − (dxz + dyz)/2 − dz² is −0.77, with z along the axis of Vzz; Cu3's d orbitals hold 9.17 electrons, and dxy + dx²−y² − (dxz + dyz)/2 − dz² is −0.77, with z along the axis of Vzz. These counts move charge from anions to cations, so they compare only between sites with like neighbours, and to about 0.03 electron. A positive imbalance makes Vzz more positive, but uneven p orbitals, which aren't counted, often outweigh it.", "Where the asymmetry is near 1, Vzz's sign and axis say little.", "The remaining notes are on the crystal's structure and ground state.", "The electrons with a U may settle in several states, and this is the lowest that a search found in this cell."]}, "run_times": {"this_property": ["r²SCAN+U single point with electric field gradients (42 atoms, 72 k-points, spin-polarised): 2.7 min on 16 vCPUs (AMD EPYC).", "r²SCAN+U single point (42 atoms, 72 k-points, spin-polarised): 3.1 min on 16 vCPUs (AMD EPYC).", "Together these used 92 vCPU-minutes."]}}